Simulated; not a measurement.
{"formula": "Sr2SmSbO6", "space_group": "P2_1/c", "property": "point defect", "of": {"defect": "W on Sb's site"}, "method": {"name": "r²SCAN supercell at one k-point, searched from several starting structures in PBEsol, relaxed in VASP, given its energies by single points in our DFT code, corrected for its size, and set against HSE06's band edges", "program": "VASP 6.6.1 for the supercells' structures, with our DFT code for their energies, our DFT code for the band edges and the permittivity, and pydefect 0.10.1 for the correction", "known_error": "Twenty donors' levels were 0.15 eV from measured ones on average, but the seven deeper than 0.1 eV were 0.4 off and the worst 1.4; formation energies were 0.5 eV off for Schottky and Frenkel pairs, nearly all in halides, and a like calculation of neutral oxygen vacancies was 0.8 eV off. All those tests but the oxygen vacancies' had VASP's energies for the supercells, and not our DFT code's. The cells weren't relaxed again in our DFT code, which would usually change the energies only slightly. A capture's relaxation and emission peak are more sensitive to that."}, "notes": ["Charges from +1 to −3 were calculated, in a supercell of 80 atoms whose images lie 11.7 Å apart. There, at one mean-value k-point, away from Γ, VASP relaxed 21 defect structures with PBEsol, and then, with r²SCAN, the best at each charge that the defect held. A relaxation stops, often at its first step in the second functional, once it is predicted to gain under 4 meV more in the first or 8 meV in the second, and that gain is counted. One that runs out of steps may have up to 50 meV left. The size correction (after Kumagai and Oba) uses a static permittivity of 15.8 to 18.6 by axis.", "Where W has a partly filled d or f shell, its levels are less sure, since r²SCAN misplaces such a shell.", "Spin–orbit coupling is left out, though it is strong in the 5d shell of W, so any level or spin that involves that shell is less sure.", "The remaining notes are on the crystal's structure and ground state.", "Sm is calculated as trivalent, with its 4f electrons held in the core, so their moment and levels are left out. Its PAW file is pslibrary's, regenerated with an added f projector that was set by agreement with VASP.", "Sm's empty 4f level may really lie below the conduction band, and narrow the gap.", "The gap in r²SCAN is usually too narrow, unless a real 4f level lies inside it.", "The ground state's values with spin–orbit coupling are our DFT code's without it, plus the changes that VASP finds in r²SCAN, since our DFT code can't add it with our PAW files that hold 4f electrons in the core."], "caution": "Some of these results are doubtful; see the notes after them.", "structure": {"cell": {"a": 5.859, "b": 5.948, "c": 10.159, "beta": 124.89}, "sites": [["Sr", "4e", 0.2602, 0.0388, 0.7503], ["Sm", "2a", 0, 0, 0], ["Sb", "2d", 0.5, 0, 0.5], ["O", "4e", 0.1845, 0.0268, 0.2691], ["O", "4e", 0.2714, 0.6933, 0.0429], ["O", "4e", 0.3582, 0.2276, 0.0473]], "relaxed_in": "r²SCAN", "starting_structure": "a calculated one from the Materials Project"}, "values": {"host_band_gap_eV": 5.63, "stable_charges": [1, 0, -1], "further_charges_may_be_stable": true, "transition_levels": [{"charges": "+1/0", "above_valence_band_eV": 4.28, "below_conduction_band_eV": 1.35}, {"charges": "0/-1", "above_valence_band_eV": 4.82, "below_conduction_band_eV": 0.81}], "formation_energy_with_fermi_level_at_valence_band_top_eV": {"+1": -3.04, "0": 1.25, "-1": 6.06}, "formation_energy_with_fermi_level_in_mid_gap_eV": -0.22, "growth_for_these_energies": {"favours_the_defect": "most", "chemical_potentials_from_elements_at_0_K_eV": {"W": -2.72, "Sb": 0.0}, "in_equilibrium_with": ["elemental Sb", "solid Sm₂O₃ from the Materials Project", "solid Sr₃WO₆ from the Materials Project", "solid Sr₇W₄O₁₉ from the Materials Project"]}, "unpaired_electrons": {"+1": 0, "0": 1, "-1": 2}, "capture_of_a_carrier": {"charge_before": 0, "captures": "hole", "zero_phonon_line_eV": 4.28, "relaxation_energy_eV": 0.97, "mean_phonon_energy_meV": 84, "huang_rhys_factor": 11.6, "classical_barrier_to_nonradiative_capture_eV": 2.82, "emission_peak_if_radiative_eV": 3.31, "emission_width_at_300_K_eV": 0.7}}, "ground_state": {"method": "r²SCAN", "program": "our DFT code", "energy_above_hull_meV_per_atom": 0, "magnetic_order_without_4f_moments": "none"}, "notes_on_the_results": {"notes": ["Aligned by the mean electrostatic potential, HSE06's valence-band top lies 0.80 eV below r²SCAN's, and its conduction-band bottom 0.21 eV above r²SCAN's, whose gap is 4.61 eV with the supercell's settings. These values leave out spin–orbit coupling, which hardly changes the ground state's gap. The 4f electrons of Sm are held in the core, so any band edge, level or trapping that they would bring is left out. Unless it is said below, a deep level stays put while those edges move, so its depth changes by that edge's shift.", "The formation energies and levels are from single points in our DFT code with r²SCAN, at the same k-point, on the structures that VASP relaxed: the perfect cell's and the defect's at charges of +1, 0, −1, −2 and −3. The elements' energies are our DFT code's too, as the chemical potentials are. The structures, the spins, the orbitals that decide which states count and the relaxation that follows a capture are VASP's. So are r²SCAN's own gap and band edges above, and the energy by which the perfect crystal traps a carrier, which therefore compares only roughly with the energies here. Our DFT code holds the 4f electrons of Sm in the core too, with an f projector that was set by agreement with VASP.", "At a charge of +1, it has 6 O at 1.94 Å, where Sb had 6 O at 2.00 Å. At a charge of 0, with one unpaired electron and 85% of the atoms' spin on one W, it has 6 O at 1.99 Å, where Sb had 6 O at 2.00 Å. At a charge of −1, with two unpaired electrons and 86% of the atoms' spin on one W, it has 6 O at 2.03 to 2.06 Å, where Sb had 6 O at 2.00 Å. At a charge of −3, with two unpaired electrons and 86% of the atoms' spin on one W, it has 6 O at 2.02 to 2.06 Å, where Sb had 6 O at 2.00 Å.", "At a charge of 0 the defect can capture a hole from the valence-band top, which frees 4.28 eV. The atoms then move, by 1.8 amu^½ Å in mass-weighted distance, and give 0.97 eV to phonons, so the emission peaks at 3.31 eV. Of that relaxation, 0.38 eV is the correction for the cell's size, mostly for the ions' polarisation beyond it. The motion and its forces are only those within the cell. By the forces that set off that motion, the phonons' mean energy is 84 meV, and so the Huang–Rhys factor is 12. That makes the band 0.67 eV wide at half its height in the cold, and 0.70 eV at 300 K. The two states' parabolas cross 2.8 eV up, which is the classical barrier to capture without light. Any error in HSE06's gap passes into these energies. Stiff modes rule the phonons' mean energy, so the Huang–Rhys factor is a lower bound. This isn't the light of a transition within W's own d or f shells, which wasn't calculated. The hole is taken from its band's edge, though by this method it first traps itself in this crystal, by 0.67 eV, which would lower the zero-phonon line by as much. In our tests in GaN, this method's emission peaks were 0.15 to 0.9 eV too low.", "At a charge of −3, but for the move of the conduction-band bottom to HSE06's, electrons are bound hardly more deeply than in the perfect crystal, if at all, and may lie on the host. So that charge isn't counted. Whether a charge more negative than −1 is stable isn't known, since that turns on an energy that this method can't give.", "These numbers aren't settled, and are only for information. With the Fermi level at the valence-band top, the formation energy came out at 11.51 eV at a charge of −2 and 16.63 eV at −3. Counted from the valence-band top, the runs put the level (−1/−3) at 5.29 eV.", "O₂ is taken as no richer than at 1000 K and 1 bar, and all else is at 0 K. With the Fermi level less than 3.04 eV above the valence-band top its energy is below zero, so it would form until it had pushed the Fermi level back.", "By this method, the last electron at a charge of −1 is bound hardly more deeply, if at all, than one that traps itself in the perfect crystal, which gains 0.70 eV with its self-interaction avoided. So it may belong or pass to the host, and that charge may not be stable. Each charge's spin was chosen at a k-point that splits degenerate levels, and in PBEsol unless another came close there, so a higher one may be the true one. Only the nearest neighbours are listed, so longer bonds may be left out. HSE06 often makes so wide a gap too narrow, by a few tenths of an eV or, in the widest, by over 2 eV, so levels may lie further from one edge or both than is given, and one just inside the true gap may be missed. The edges' error also passes into the formation energies of charged states, and of those with a shallow or localised carrier.", "The remaining notes are on the crystal's structure and ground state.", "Learned potentials relaxed some other structures of this formula and put them higher, and DFT didn't calculate them, so one may still be lower."]}, "run_times": {"this_property": ["Our DFT code, r²SCAN single point (20 atoms, 36 k-points): 9 s on 4 vCPUs (Intel Xeon).", "Our DFT code, HSE06 single point with band energies (20 atoms, 24 k-points, bands at 3 k-points): 2.2 min on 16 vCPUs (Intel Xeon).", "Our DFT code, r²SCAN single point with band energies (20 atoms, 64 k-points, bands at 4 k-points): 31 s on 4 vCPUs (Intel Xeon).", "Our DFT code, r²SCAN DFPT Γ-point phonons, permittivity and Born charges with their ground state (20 atoms, 36 k-points, 144-point k-mesh for the field's response in a reduced basis): 7.5 min on 16 vCPUs (AMD EPYC).", "pydefect, finite-size charge corrections, 26 runs: 2 to 4 s each on 4 vCPUs, summing to 59 s.", "Our DFT code, r²SCAN single point, 6 runs (80 atoms, 1 k-point): from 8 s (charged cell) to 27 s (spin-polarised, charged cell) on 16 vCPUs (Intel Xeon), summing to 1.9 min.", "Its runs, timed or not, include those on the perfect crystal, and any on an element, but not those behind its hull of competing phases."]}}